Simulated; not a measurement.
{"formula": "Li3Ca2PaS6", "space_group": "C2/m", "property": "refractive index and optical absorption", "method": {"name": "r²SCAN by independent particles, moved to HSE06's gap, without excitons, local fields, phonons or spin–orbit coupling", "program": "dft", "known_error": "In our tests on 54 crystals with direct gaps over 1.2 eV, it missed the refractive index measured below the gap by 3% on average, while Abbe numbers were about a quarter too high, and absorption near the edge was often only half the measured."}, "notes": ["If p, d or f levels of Pa form a band edge, spin–orbit coupling mixes them, which can brighten a weak or forbidden transition, though not one that parity forbids. r²SCAN misplaces the f levels of Pa, so the transitions from or to them are unreliable.", "The onsets share the error of HSE06's gap. In our three tests on gaps that end in an empty f level, HSE06 without spin–orbit coupling lay 0 to 1.1 eV above the measured optical gap.", "Coordinates of k are in the reciprocal axes of the conventional cell.", "The remaining notes are on the crystal's structure and ground state.", "Few compounds of Pa have been made, so a missing competing phase is likelier than usual.", "The gap in r²SCAN is typically 20 to 30% too narrow, by our tests."], "caution": "Some of these results are doubtful; see the notes after them.", "structure": {"cell": {"a": 6.841, "b": 11.918, "c": 6.55, "beta": 110.07}, "sites": [["Li", "2a", 0, 0, 0], ["Li", "4g", 0, 0.346, 0], ["Ca", "4h", 0, 0.168, 0.5], ["Pa", "2d", 0, 0.5, 0.5], ["S", "4i", 0.2634, 0, 0.7461], ["S", "8j", 0.2394, 0.3429, 0.7519]], "relaxed_in": "r²SCAN", "starting_structure": "a calculated one from the Alexandria database"}, "values": {"refractive_index_at_long_wavelengths": 2.24, "electronic_permittivity": 5.01, "refractive_index_at_589_nm": 2.35, "refractive_index_at_589_nm_by_polarisation": {"perpendicular to the ab plane": 2.33, "along b": 2.36, "along a": 2.36}, "birefringence_at_long_wavelengths": 0.03, "birefringence_at_589_nm": 0.03, "abbe_number": 15, "onset_of_direct_absorption_at_1_per_μm_eV": 3.46, "onset_above_band_gap_eV": 0.07, "onset_of_direct_absorption_at_10_per_μm_eV": 3.79, "direct_absorption_at_589_nm_per_μm": 0, "efficiency_of_an_ideal_solar_cell_0.5_μm_thick_by_direct_absorption_percent": 1.4}, "ground_state": {"method": "r²SCAN", "program": "dft", "energy_above_hull_meV_per_atom": 0, "magnetic_order": "none"}, "notes_on_the_results": {"notes": ["Every transition is moved up by 1.02 eV, which makes the least direct gap 3.40 eV, as in HSE06. That is also its band gap, to within 0.02 eV.", "The transition across r²SCAN's least direct gap, at a point near k = (0.04, 1, −0.45), is weak: its Kane energy 2|p|²/m is 0.05 eV, as a mean over polarisations. The first transition at that point whose mean Kane energy is 1 eV or more lies 2.27 eV higher.", "The polarisations' onsets lie close together: their spread, from where one reaches 1 per μm to where all do, is 0.04 eV.", "Up to 10 eV, the mean ε₂, smoothed by 0.1 eV, has peaks of 5.0 at 4.3 eV, 6.3 at 6.1 eV and 7.7 at 8.3 eV.", "Spin–orbit coupling, which is left out, narrows the least direct gap by 0.06 eV, and may move the onsets by as much."]}, "run_times": {"this_property": ["HSE06 single point with band energies (12 atoms, 36 k-points, bands at 10 k-points): 2.3 min on 16 vCPUs (Intel Xeon).", "r²SCAN single point with independent-particle optics (12 atoms, 80 k-points, 110 bands, k·p interpolation between the k-points): 90 s on 4 vCPUs (Intel Xeon).", "r²SCAN single point with independent-particle optics (12 atoms, 80 k-points, 1 k-point for the optics, 42 empty bands): 32 s on 4 vCPUs (Intel Xeon).", "Together these used 45 vCPU-minutes."]}}